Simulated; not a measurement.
{"formula": "Zn3MnSe4", "space_group": "I-42m", "property": "phonon spectrum", "method": {"name": "harmonic phonons by finite displacements in r²SCAN", "program": "The DFT code for the forces and phonopy 4.13 for the interpolation, with our own scripts for the force constants and sums", "known_error": "In our tests of r²SCAN on magnetic insulators, mostly with a U, the highest optical frequency at Γ, without any longitudinal shift, was typically 1% from the measured one and at worst 35% (17 crystals), and the entropy, which lacks the spins' part, up to 22% too low (4)."}, "notes": ["The force constants are from frozen waves at 6 distinct wavevectors, on a superlattice that is at least 11 Å across.", "Its magnetic state has less symmetry than its space group, as has any distortion that comes with it, which can split modes, and where it makes two kinds of one named point, the softer is listed.", "The LO–TO splitting is from Born charges and ε∞ found by perturbation theory with PBEsol+U, on the crystal as relaxed in PBEsol+U, with a U of 3.9 eV on Mn, so the longitudinal modes and the highest frequency are less sure than the rest.", "The optical frequencies at Γ are without the shift of the longitudinal modes.", "The sums over the modes are given whether or not the crystal survives to each temperature, and leave out anharmonicity, thermal expansion and the spins' part.", "An instability between the calculated wavevectors could be missed, as could a weak one to a uniform strain.", "The Debye temperature is that of a Debye spectrum with the same mean frequency, and can lie far from the usual one, which rests on the sound waves.", "The dispersion's lines are in the reciprocal axes of the conventional cell, and run from Γ up to the wave that doubles the primitive cell. A point with * is interpolated, which is least sure for the lowest branches, and can make a real mode imaginary. At ζ = 0 the longitudinal modes have their shift for that direction. The moments make some equivalent directions unlike. Each line is only one of those, and its indices don't say which.", "Wavevectors q are in the reciprocal axes of the conventional cell.", "The remaining notes are on the crystal's structure and ground state.", "r²SCAN can choose the wrong magnetic order, or give one to a crystal that really has none."], "caution": "The crystal's structure or ground state is in some doubt; see the notes after the results.", "structure": {"cell": {"a": 5.72, "c": 11.429}, "sites": [["Zn", "2a", 0, 0, 0], ["Zn", "4d", 0, 0.5, 0.25], ["Mn", "2b", 0, 0, 0.5], ["Se", "8i", 0.2444, 0.2444, 0.1273]], "relaxed_in": "r²SCAN", "starting_structure": "a guess, made by putting other elements into another crystal's structure, and relaxing or resizing it with learned potentials"}, "values": {"has_imaginary_modes": false, "highest_frequency_cm-1": 246, "optical_frequencies_at_gamma_cm-1": [70, 70, 80, 85, 92, 92, 174, 176, 180, 180, 189, 196, 199, 199, 206, 207, 207, 212, 222, 222, 230], "highest_longitudinal_frequency_at_gamma_cm-1": 246, "frequencies_at_zone_boundary_cm-1": {"q = (1/2, 1/2, 0)": [52, 52, 53, 54, 59, 60, 83, 89, 138, 142, 166, 168, 198, 199, 200, 201, 204, 206, 206, 212, 216, 222, 223, 233], "q = (1/2, 0, 1/2)": [54, 60, 64, 72, 74, 75, 92, 94, 118, 123, 157, 162, 190, 194, 200, 202, 204, 206, 210, 216, 221, 222, 234, 238], "q = (0, 0, 1)": [55, 55, 62, 62, 70, 70, 70, 71, 109, 115, 188, 188, 193, 193, 201, 201, 201, 204, 204, 214, 222, 222, 232, 244]}, "dispersion_cm-1": {"(ζ, 0, 0)": {"ζ = 0": [0, 0, 0, 70, 70, 80, 85, 92, 92, 174, 176, 180, 180, 189, 196, 199, 206, 207, 207, 212, 214, 222, 230, 246], "ζ = 1/4*": [33, 38, 56, 73, 73, 74, 82, 89, 93, 160, 161, 180, 189, 193, 194, 200, 205, 206, 207, 215, 217, 221, 231, 244], "ζ = 1/2*": [56, 61, 61, 65, 77, 84, 87, 91, 110, 139, 141, 176, 182, 197, 200, 202, 206, 208, 210, 217, 220, 220, 232, 239], "ζ = 3/4*": [59, 60, 66, 69, 71, 74, 74, 80, 118, 120, 156, 181, 189, 201, 201, 202, 205, 207, 212, 213, 222, 223, 231, 237], "ζ = 1": [55, 55, 62, 62, 70, 70, 70, 71, 109, 115, 188, 188, 193, 193, 201, 201, 201, 204, 204, 214, 222, 222, 232, 244]}, "(ζ, ζ, 0)": {"ζ = 0": [0, 0, 0, 70, 70, 80, 85, 92, 92, 174, 176, 180, 180, 189, 196, 199, 206, 207, 207, 212, 214, 222, 230, 246], "ζ = 1/8*": [22, 27, 43, 70, 75, 77, 81, 90, 92, 166, 166, 183, 190, 190, 193, 200, 204, 205, 209, 213, 216, 222, 229, 245], "ζ = 1/4*": [39, 53, 67, 68, 71, 78, 83, 85, 89, 159, 161, 174, 190, 197, 198, 200, 204, 205, 209, 212, 220, 222, 226, 241], "ζ = 3/8*": [50, 57, 58, 64, 65, 66, 75, 90, 114, 160, 162, 165, 195, 199, 199, 202, 203, 208, 208, 209, 218, 223, 225, 235], "ζ = 1/2": [52, 52, 53, 54, 59, 60, 83, 89, 138, 142, 166, 168, 198, 199, 200, 201, 204, 206, 206, 212, 216, 222, 223, 233]}, "(0, 0, ζ)": {"ζ = 0": [0, 0, 0, 70, 70, 80, 85, 92, 92, 174, 176, 180, 180, 189, 197, 199, 199, 207, 207, 212, 222, 222, 226, 246], "ζ = 1/4*": [16, 16, 30, 70, 70, 79, 83, 89, 89, 173, 177, 178, 182, 182, 200, 200, 206, 206, 207, 211, 222, 222, 226, 246], "ζ = 1/2*": [32, 32, 59, 70, 70, 75, 78, 81, 81, 156, 181, 181, 187, 187, 200, 200, 206, 206, 208, 215, 222, 222, 226, 245], "ζ = 3/4*": [46, 46, 67, 67, 71, 73, 73, 73, 87, 135, 185, 186, 191, 191, 201, 201, 204, 205, 205, 216, 222, 222, 229, 245], "ζ = 1": [55, 55, 62, 62, 70, 70, 70, 71, 109, 115, 188, 188, 193, 193, 201, 201, 201, 204, 204, 214, 222, 222, 232, 244]}}, "density_of_states": {"bin_width_cm-1": 20, "percent_of_modes": [0, 1, 8, 18, 8, 1, 3, 6, 5, 10, 27, 12, 1]}, "mean_frequency_cm-1": 152, "mean_frequency_by_element_cm-1": {"Zn": 143, "Mn": 166, "Se": 156}, "debye_temperature_of_the_mean_frequency_K": 292, "widest_gap_cm-1": 0, "zero_point_energy_meV_per_atom": 28.3, "vibrational_free_energy_meV_per_atom": {"50 K": 28, "100 K": 23, "200 K": 1, "298 K": -31, "600 K": -175, "1000 K": -425}, "vibrational_entropy_J_per_K_mol_atoms": {"50 K": 4.8, "100 K": 13.5, "200 K": 27.2, "298 K": 36.5, "600 K": 53.4, "1000 K": 66.0}, "isochoric_heat_capacity_J_per_K_mol_atoms": {"50 K": 8.4, "100 K": 16.7, "200 K": 22.3, "298 K": 23.7, "600 K": 24.6, "1000 K": 24.8}, "isochoric_specific_heat_at_298_K_J_per_g_K": 0.334, "mean_on_site_force_constant_N_per_m": {"Zn": 95, "Mn": 106, "Se": 132}, "rms_displacement_along_one_axis_at_298_K_Å": {"Zn": 0.115, "Mn": 0.115, "Se": 0.1}, "rms_displacement_along_one_axis_at_0_K_Å": {"Zn": 0.049, "Mn": 0.05, "Se": 0.043}, "rms_displacement_by_axis_at_298_K_Å": {"Zn": {"c": 0.115, "perpendicular to c": 0.116}, "Mn": {"c": 0.116, "perpendicular to c": 0.115}, "Se": {"c": 0.1, "perpendicular to c": 0.101}}}, "ground_state": {"method": "r²SCAN", "program": "dft", "energy_above_hull_meV_per_atom": 12, "magnetic_order": "antiferromagnetic"}, "notes_on_the_results": {"notes": ["The zone's boundary is listed only where a wave doubles the cell. The softest mode there has 49% of its kinetic energy on Se and 46% on Zn. Zn moves furthest.", "The spectrum has no gap wider than 6 cm⁻¹.", "The forces are those of its calculated antiferromagnetic order at 0 K.", "The remaining notes are on the crystal's structure and ground state.", "Without a U, the gap in r²SCAN of a compound with moments on an open d shell can be several times too narrow."]}, "run_times": {"this_property": ["r²SCAN single point, 115 runs (spin-polarised): from 11 s (16 atoms, 64 k-points) to 45 s (32 atoms, 32 k-points) on 16 vCPUs, summing to 58 min.", "PBEsol+U single point (16 atoms, 30 k-points, spin-polarised): 20 s on 4 vCPUs (AMD EPYC).", "PBEsol+U single point (16 atoms, 120 k-points, spin-polarised): 19 s on 16 vCPUs (AMD EPYC).", "PBEsol+U relaxation (16 atoms, 30 k-points, spin-polarised, 5 steps): 13 s on 16 vCPUs (AMD EPYC).", "PBEsol+U single point with band energies, 2 runs (16 atoms, 120 k-points, spin-polarised): 20 s (bands at 11 k-points) and 24 s (bands at 67 k-points) on 16 vCPUs (AMD EPYC).", "PBEsol+U DFPT permittivity and Born charges with their ground state (16 atoms, 64 k-points, further k-points of its own for the field's response, spin-polarised): 2.4 min on 16 vCPUs (AMD EPYC).", "phonopy, phonon spectrum and thermal properties from given force constants (8 atoms): 3 s on 4 vCPUs (AMD EPYC).", "phonopy, phonon density of states from given force constants (8 atoms): 2 s on 4 vCPUs (AMD EPYC).", "phonopy, phonon dispersion from given force constants (8 atoms): 2 s on 4 vCPUs (AMD EPYC).", "Together these used 16 vCPU-hours."]}}